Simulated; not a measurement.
{"formula": "Y3Pd5Al", "space_group": "Imma", "property": "relaxed structure and formation energy", "method": {"name": "r²SCAN", "program": "dft", "known_error": "On alloys and other crystals with few anions or none in our tests, it missed measured formation enthalpies by 0.05 eV per atom and volumes by 1.5% on average. Its competing phases and elements may have used any of our builds. Put on one zero, their energies agreed within 0.13 meV per atom in nine of ten, but about one magnetic run in fifty ended in another state."}, "notes": ["A learned potential took the relaxation's first steps, and DFT finished it. No distortion of lower symmetry was looked for, except any that an order of spins or orbitals brings, so the crystal may be unstable against one.", "The hull is built from a list of measured and predicted phases of these elements, in the same method. Most of those were relaxed by a learned potential and then loosely by DFT, which in a few left the potential's cell as it was.", "In our tests the cohesive energies of 22 transition metals missed by 0.4 eV per atom on average, and a compound carries its elements' errors in proportion.", "The states at the Fermi level are averaged over about 0.1 eV.", "A label such as Y1 counts that element's sites, in the structure's order.", "The formation energy is relative to hcp Y (ferromagnetic in r²SCAN, unlike the real metal; the moments lower that metal by about 40 meV per Y atom), fcc Pd (ferromagnetic in r²SCAN, unlike the real metal; the moments lower that metal by about 10 meV per Pd atom) and fcc Al.", "Our list of phases has no other structure of this formula, so none was compared."], "values": {"formation_energy_eV_per_atom": -0.944, "energy_above_hull_meV_per_atom": 2, "cohesive_energy_eV_per_atom": 4.99, "band_gap_eV": 0.0, "states_at_fermi_level_per_eV_per_atom": 0.54, "unenhanced_sommerfeld_coefficient_mJ_per_K2_per_mol_of_atoms": 1.27, "density_g_per_cm3": 7.89, "volume_Å3_per_atom": 19.31, "magnetic_order": "none", "dimensions_of_bonding": 3, "is_polar": false, "nearest_neighbours_Å": {"Pd–Al": 2.47, "Y–Pd": 2.85}, "neighbours": {"Y1": "10 Pd (4 at 2.85, 2 at 3.33 and 4 at 3.38 Å), 1 Al at 3.02 Å and 2 Y at 3.68 Å", "Y2": "10 Pd at 2.94 to 3.13 Å, 1 Al at 3.20 Å and 4 Y (2 at 3.58, 1 at 3.66 and 1 at 3.68 Å)", "Pd1": "2 Al at 2.47 Å (180° apart), 4 Pd at 3.06 Å and 6 Y (4 at 3.13 and 2 at 3.33 Å)", "Pd2": "1 Al at 2.51 Å, 4 Pd at 2.83 to 3.06 Å and 6 Y at 2.85 to 3.38 Å", "Al": "6 Pd (2 at 2.47 and 4 at 2.51 Å) and 3 Y (1 at 3.02 and 2 at 3.20 Å)"}, "lowest_mixture_of_other_formulas": [{"formula": "Y3Pd4", "space_group": "R-3", "share_of_atoms": 0.444, "formation_energy_eV_per_atom": -0.933, "structure_is_from": "the Materials Project"}, {"formula": "Y6Pd13Al4", "space_group": "Im-3m", "share_of_atoms": 0.365, "formation_energy_eV_per_atom": -0.953, "structure_is_by_analogy": true}, {"formula": "YPd2Al", "space_group": "P6_3/mmc", "share_of_atoms": 0.191, "formation_energy_eV_per_atom": -0.962, "structure_is_from": "the Materials Project"}], "energy_above_that_mixture_meV_per_atom": 2}, "structure": {"cell": {"a": 7.115, "b": 12.932, "c": 7.554}, "sites": [["Y", "4e", 0, 0.25, 0.623], ["Y", "8h", 0, 0.0511, 0.2741], ["Pd", "4c", 0.25, 0.25, 0.25], ["Pd", "16j", 0.2095, 0.1025, 0.9353], ["Al", "4e", 0, 0.25, 0.0225]], "relaxed_in": "r²SCAN", "before_relaxation": {"source": "a guess, made by putting other elements into another crystal's structure, and relaxing or resizing it with learned potentials", "space_group": "Imma", "cell": {"a": 7.044, "b": 13.109, "c": 7.548}, "sites": [["Y", "4e", 0, 0.25, 0.6173], ["Y", "8h", 0, 0.0506, 0.2729], ["Pd", "4c", 0.25, 0.25, 0.25], ["Pd", "16j", 0.2125, 0.1014, 0.9373], ["Al", "4e", 0, 0.25, 0.0205]]}}, "notes_on_the_results": {"notes": ["The relaxed crystal is itself among the listed phases, one built by analogy with a form of Ce₃Pd₅Si.", "No lower state came from starting with parallel or opposed spins."]}, "run_times": {"relaxation_and_ground_state": ["The learned potential PET-MAD, first guess at the structure, which DFT may not use (18 atoms): 11 s on 4 vCPUs (Intel Xeon).", "r²SCAN single point, 3 runs (18 atoms): from 25 s (32 k-points, spin-polarised) to 31 s (5×5×5 k-mesh, light settings) on 4 vCPUs (Intel Xeon), summing to 85 s.", "r²SCAN single point, 9 runs: from 9 s (18 atoms, 245 k-points) to 73 s (36 atoms, 60 k-points, spin-polarised, light settings) on 16 vCPUs, summing to 4.4 min.", "r²SCAN relaxation (18 atoms, 135 k-points, 5 steps): 26 s on 16 vCPUs (Intel Xeon).", "r²SCAN single point with band energies (18 atoms, 128 k-points, bands at 115 k-points): 20 s on 16 vCPUs (Intel Xeon).", "Together these used 89 vCPU-minutes."]}}